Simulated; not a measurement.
{"material": "amorphous SiO₂/largely crystalline HfO₂ with an oxide layer of 75% Dy and 25% Sn", "family": "dipole layers between amorphous silica and largely crystalline hafnia", "design": {"dopant": "Dy", "codopant": "Sn", "share": 25}, "added_cations_1e14_per_cm2": {"Dy": 5.44, "Sn": 1.81}, "method": "Learned potentials made this structure. NEP89 quenched the two films, and PET-MAD relaxed them, and then, with every mass set to 25 u, melted the middle of the stack at 5000 K, held it at 3200 K for 4.5 ps, cooled it to 1400 K in 9 ps and then to 100 K, and relaxed it. r²SCAN in our DFT code at 500 eV (PAW, Γ point, dipole correction) then relaxed it for up to 12 steps, towards 0.12 eV/Å. Atoms tagged 0 stayed where the potentials put them, and those tagged 2 moved as one body. The undoped stacks' and crystalline oxides' values were calculated beforehand in our DFT code, with the same PAW files. A threshold shift is the vacuum step of a blank, which is the same stack with a layer of HfO₂, less this stack's. The learned potential is poor for open 4f shells, so it melted Y in place of Dy, and only the DFT relaxation tells the two apart. There Dy is trivalent, with its 4f electrons held in the core, so their levels are left out of the gap.", "check_against_measurements": "This method missed its check: for six elements, differences between mean shifts were 0.32 V off, where 0.25 was allowed and predicting no change gives 0.44. That supports a large change's direction, and not its size. The other quantities are unchecked. Measured with Dy alone, in other stacks: about −0.25 V from a 1 nm cap, of which an unknown share reached the interface (Van Elshocht et al., Journal of Vacuum Science and Technology B 27, 209, 2009). No measured shift was compared for Sn.", "limits": "There is no silicon channel, gate metal or fixed charge, and the layer was put at the interface by hand. The potentials have no explicit long-range electrostatics. PET-MAD's energies favour large dipoles more than r²SCAN's do, so it probably exaggerates differences between layers. The slab's free faces can set its gap. The melt's height is fixed by an assumed volume for each oxide, which the added thickness mostly repeats.", "note": "This is one small glass. Its step scatters from glass to glass by 0.6 to 1.2 V, depending on the layer, so only the mean of many is a prediction. A state's shares are as our DFT code divides it among the atoms, and another division would give other shares.", "caution": "Some of these results are doubtful; see the notes after them.", "zero_of_the_shifts": "The blank only adds HfO₂ to HfO₂, which should shift nothing, yet its vacuum step lies 0.26 ± 0.05 V from that of the stack with no layer, for an unknown cause. So the zero of these shifts is unsure by about that much, and those from the blank were mostly more negative than the measured ones. This layer's mean shift is negative from the blank and positive from the stack with no layer, so the calculation doesn't show which way it moves a threshold.", "threshold_shift_of_all_cells_V": {"mean": -0.245, "standard_error": 0.073, "cells": 123, "mean_from_the_stack_with_no_layer": 0.01}, "r2SCAN": {"vacuum_step_hafnia_less_silica_eV": -1.366, "slab_gap_eV": 3.57, "highest_filled_state_shares": {"O": 0.95, "Si": 0.01, "Hf": 0.02, "Dy": 0.02, "Sn": 0.0}, "lowest_empty_state_shares": {"O": 0.57, "Si": 0.05, "Hf": 0.05, "Dy": 0.03, "Sn": 0.29}, "threshold_shift_V": -1.019, "largest_force_left_eV_per_angstrom": 0.105, "dopants": {"Dy": {"effective_coordination_number": 5.47, "oxygen_bond_angstrom": 2.263, "share_of_its_oxygens_on_Si": 0.45, "share_of_its_oxygens_on_Hf": 0.65}, "Sn": {"effective_coordination_number": 5.25, "oxygen_bond_angstrom": 2.045, "share_of_its_oxygens_on_Si": 0.7, "share_of_its_oxygens_on_Hf": 0.3}}, "Si_O_Si_bridges": 39, "oxygens_on_one_Si": 18, "O_O_bonds": 0}, "structure_from_the_learned_potentials": {"cell_angstrom": [10.5, 10.5, 29.0], "elements": "O Si Si Si O O O Si O O O Si Si O Si O Si Si Si O Si O O Si O O O Si Si O O O O O Si O O Si O O Si O O O O Si O O Si O O O O Si O Si O O O Si Si O O Si O O O O O O O O Hf O O Hf O O O O Hf O O Hf Hf O Hf O O O Hf O Hf O O O O O Hf O Hf O O O Hf O O Hf O O Hf Hf O O Hf O O O O Hf Hf O O O O Hf O Hf O O Hf O O O Hf O O O Hf O Hf O O Hf O O O O O O O O O Dy Dy Dy O Dy Sn O O Dy Dy Sn O", "tags": "111000111110010001101110010110011100010110000011001010110000011100100001212122111212211222111112212121112212111121222211221111222212112222221121111111111111111111111", "positions_angstrom": [[5.822, 4.573, 11.691], [4.142, 4.518, 11.542], [2.518, 6.271, 15.778], [1.159, 3.825, 6.025], [6.919, 7.622, 6.041], [6.469, 1.469, 6.262], [10.338, 4.04, 9.914], [9.202, 3.543, 10.961], [7.497, 1.52, 15.712], [7.896, 2.732, 10.253], [5.397, 8.588, 9.961], [8.874, 3.632, 6.351], [10.361, 4.846, 8.526], [3.563, 5.304, 14.974], [3.841, 4.795, 5.829], [1.033, 4.197, 7.612], [7.846, 0.888, 6.94], [8.26, 1.141, 9.964], [4.404, 9.854, 10.14], [4.77, 3.497, 5.43], [7.099, 5.613, 11.693], [9.845, 1.142, 9.785], [1.398, 7.808, 11.607], [8.081, 8.376, 6.925], [1.217, 0.791, 8.262], [7.39, 6.131, 13.192], [1.856, 8.238, 7.443], [8.746, 6.054, 14.149], [0.416, 0.023, 9.386], [8.982, 2.022, 6.644], [10.392, 9.069, 8.894], [4.027, 3.882, 10.004], [6.833, 6.61, 10.472], [3.244, 5.789, 11.819], [2.26, 1.358, 7.159], [3.602, 4.779, 7.428], [3.718, 9.927, 8.652], [7.197, 0.235, 14.717], [2.317, 4.683, 5.237], [9.715, 2.678, 12.18], [3.818, 3.76, 14.48], [7.567, 8.204, 8.484], [1.594, 2.268, 6.01], [10.159, 4.002, 5.399], [4.715, 6.122, 5.507], [6.066, 3.047, 6.313], [5.661, 3.616, 18.472], [5.098, 0.752, 10.468], [0.318, 7.854, 7.918], [0.245, 6.421, 8.692], [1.051, 10.345, 10.855], [8.157, 9.908, 6.383], [3.971, 3.434, 12.824], [4.162, 3.597, 8.37], [0.678, 0.395, 17.196], [6.317, 7.496, 9.237], [7.372, 3.883, 5.789], [3.384, 2.216, 7.971], [7.768, 0.681, 8.525], [3.17, 9.232, 7.276], [5.41, 7.195, 6.517], [10.006, 8.097, 16.505], [8.497, 4.905, 11.39], [1.856, 9.325, 11.849], [5.585, 6.609, 8.032], [2.811, 0.039, 6.383], [3.403, 9.518, 11.405], [9.612, 7.793, 6.797], [8.996, 4.578, 7.673], [4.389, 8.449, 6.585], [5.712, 3.369, 7.885], [2.087, 7.344, 14.592], [4.338, 0.013, 23.335], [8.306, 7.092, 18.327], [5.811, 0.014, 21.95], [3.846, 3.714, 19.615], [3.046, 8.771, 23.707], [8.331, 7.012, 21.755], [6.111, 7.768, 17.243], [7.906, 0.452, 11.359], [7.906, 8.422, 16.563], [8.334, 3.513, 21.757], [8.375, 10.272, 17.509], [4.339, 3.514, 23.337], [6.923, 5.266, 22.241], [4.168, 8.412, 19.236], [6.044, 2.651, 16.725], [5.806, 7.015, 21.948], [0.24, 1.763, 23.758], [0.239, 8.765, 23.76], [7.724, 3.591, 19.467], [2.849, 10.105, 15.85], [0.677, 3.374, 19.091], [5.901, 10.404, 18.746], [1.832, 4.892, 20.003], [3.085, 0.015, 21.749], [5.486, 8.762, 23.763], [1.717, 8.823, 20.133], [9.591, 3.513, 23.338], [2.616, 3.072, 18.167], [1.672, 5.268, 22.236], [6.438, 9.576, 15.56], [9.531, 4.555, 19.184], [1.222, 9.889, 13.252], [1.676, 1.766, 22.234], [0.555, 7.017, 21.945], [1.216, 5.349, 16.095], [6.926, 1.764, 22.243], [2.863, 0.19, 18.52], [1.42, 1.759, 20.158], [0.832, 0.037, 19.25], [9.433, 7.432, 19.882], [5.811, 3.515, 21.951], [6.995, 5.283, 20.182], [1.675, 8.766, 22.233], [0.56, 0.015, 21.944], [0.237, 5.265, 23.76], [5.484, 5.265, 23.763], [0.196, 3.188, 17.052], [9.326, 1.558, 16.849], [9.588, 7.014, 23.337], [8.337, 0.008, 21.757], [4.63, 1.286, 16.805], [9.681, 1.57, 18.991], [0.513, 6.846, 18.85], [7.855, 10.491, 19.471], [3.083, 3.516, 21.753], [9.593, 0.012, 23.337], [8.297, 5.266, 23.711], [8.3, 1.766, 23.712], [4.285, 0.026, 19.921], [3.043, 5.27, 23.707], [9.686, 9.365, 19.68], [4.173, 5.736, 19.442], [6.924, 8.764, 22.241], [3.079, 7.024, 21.751], [0.558, 3.516, 21.945], [3.047, 1.767, 23.706], [4.336, 7.016, 23.336], [5.487, 1.764, 23.763], [2.593, 7.033, 19.276], [9.265, 4.652, 14.892], [8.297, 8.764, 23.713], [2.628, 1.38, 16.758], [4.421, 1.908, 20.21], [1.341, 4.424, 13.311], [7.203, 8.678, 20.205], [2.622, 2.814, 15.16], [5.27, 3.461, 15.119], [7.965, 3.044, 17.517], [10.328, 1.761, 14.888], [8.687, 10.103, 14.414], [10.024, 6.767, 13.46], [4.659, 9.363, 16.994], [9.778, 5.901, 17.073], [9.845, 0.667, 12.83], [6.299, 0.823, 13.548], [6.094, 1.924, 11.839], [1.471, 6.325, 12.868], [8.137, 6.735, 15.494], [2.914, 7.096, 17.125], [5.972, 7.019, 19.232], [0.924, 9.209, 15.378], [0.562, 3.647, 14.957], [7.208, 1.775, 20.176]]}, "structure_after_r2SCAN": {"cell_angstrom": [10.5, 10.5, 29.0], "elements": "O Si Si Si O O O Si O O O Si Si O Si O Si Si Si O Si O O Si O O O Si Si O O O O O Si O O Si O O Si O O O O Si O O Si O O O O Si O Si O O O Si Si O O Si O O O O O O O O Hf O O Hf O O O O Hf O O Hf Hf O Hf O O O Hf O Hf O O O O O Hf O Hf O O O Hf O O Hf O O Hf Hf O O Hf O O O O Hf Hf O O O O Hf O Hf O O Hf O O O Hf O O O Hf O Hf O O Hf O O O O O O O O O Dy Dy Dy O Dy Sn O O Dy Dy Sn O", "tags": "111000111110010001101110010110011100010110000011001010110000011100100001212122111212211222111112212121112212111121222211221111222212112222221121111111111111111111111", "positions_angstrom": [[5.917, 4.491, 11.582], [4.244, 4.476, 11.465], [2.704, 6.132, 15.553], [1.159, 3.825, 6.025], [6.919, 7.622, 6.041], [6.469, 1.469, 6.262], [10.435, 3.973, 9.876], [9.23, 3.563, 10.889], [7.696, 1.303, 15.446], [7.966, 2.748, 10.151], [5.478, 8.685, 9.899], [8.874, 3.632, 6.351], [10.361, 4.846, 8.526], [3.79, 5.166, 14.817], [3.841, 4.795, 5.829], [1.033, 4.197, 7.612], [7.846, 0.888, 6.94], [8.251, 1.146, 9.958], [4.441, 9.891, 10.119], [4.77, 3.497, 5.43], [7.152, 5.572, 11.586], [9.855, 0.999, 9.955], [1.486, 7.729, 11.438], [8.081, 8.376, 6.925], [1.217, 0.791, 8.262], [7.5, 5.929, 13.115], [1.856, 8.238, 7.443], [8.897, 5.842, 13.992], [0.462, -0.009, 9.382], [8.982, 2.022, 6.644], [10.392, 9.069, 8.894], [4.024, 3.867, 9.965], [6.748, 6.659, 10.499], [3.398, 5.772, 11.77], [2.26, 1.358, 7.159], [3.602, 4.779, 7.428], [3.718, 9.927, 8.652], [7.298, 0.023, 14.459], [2.317, 4.683, 5.237], [9.647, 2.743, 12.175], [4.007, 3.632, 14.32], [7.567, 8.204, 8.484], [1.594, 2.268, 6.01], [10.159, 4.002, 5.399], [4.715, 6.122, 5.507], [6.066, 3.047, 6.313], [5.882, 3.401, 18.196], [5.056, 0.824, 10.445], [0.318, 7.854, 7.918], [0.245, 6.421, 8.692], [1.251, 10.308, 10.757], [8.157, 9.908, 6.383], [4.081, 3.33, 12.675], [4.162, 3.597, 8.37], [0.92, 0.227, 16.925], [6.31, 7.515, 9.222], [7.372, 3.883, 5.789], [3.384, 2.216, 7.971], [7.768, 0.681, 8.525], [3.17, 9.232, 7.276], [5.41, 7.195, 6.517], [10.195, 7.894, 16.256], [8.559, 4.999, 11.091], [1.968, 9.228, 11.753], [5.585, 6.609, 8.032], [2.811, 0.039, 6.383], [3.526, 9.437, 11.405], [9.612, 7.793, 6.797], [8.996, 4.578, 7.673], [4.389, 8.449, 6.585], [5.712, 3.369, 7.885], [2.25, 7.191, 14.371], [4.583, -0.192, 23.048], [8.552, 6.898, 18.132], [6.055, -0.191, 21.663], [4.071, 3.506, 19.329], [3.29, 8.565, 23.42], [8.575, 6.807, 21.468], [6.318, 7.505, 17.019], [7.82, 0.5, 11.344], [8.123, 8.19, 16.397], [8.579, 3.308, 21.47], [8.632, 10.093, 17.238], [4.583, 3.308, 23.05], [7.167, 5.061, 21.954], [4.407, 8.214, 18.993], [6.274, 2.451, 16.451], [6.05, 6.809, 21.66], [0.484, 1.558, 23.471], [0.484, 8.56, 23.473], [7.949, 3.386, 19.19], [3.092, 9.891, 15.603], [0.899, 3.168, 18.818], [6.139, 10.211, 18.443], [2.068, 4.684, 19.729], [3.33, -0.191, 21.462], [5.731, 8.557, 23.476], [1.923, 8.607, 19.849], [9.835, 3.308, 23.051], [2.828, 2.856, 17.896], [1.917, 5.063, 21.949], [6.687, 9.328, 15.371], [9.753, 4.354, 18.919], [1.299, 9.772, 13.128], [1.92, 1.56, 21.947], [0.799, 6.812, 21.658], [1.42, 5.196, 15.868], [7.17, 1.558, 21.956], [3.109, -0.02, 18.262], [1.666, 1.558, 19.884], [1.078, -0.154, 18.974], [9.741, 7.246, 19.626], [6.055, 3.309, 21.663], [7.212, 5.059, 19.907], [1.919, 8.561, 21.946], [0.804, -0.19, 21.657], [0.482, 5.06, 23.473], [5.728, 5.06, 23.476], [0.374, 3.053, 16.788], [9.539, 1.383, 16.571], [9.833, 6.809, 23.05], [8.581, -0.198, 21.47], [4.875, 1.085, 16.532], [9.938, 1.402, 18.714], [0.763, 6.623, 18.557], [8.087, 10.293, 19.19], [3.328, 3.311, 21.466], [9.838, -0.194, 23.049], [8.541, 5.061, 23.424], [8.544, 1.561, 23.425], [4.547, -0.167, 19.651], [3.288, 5.065, 23.42], [9.922, 9.179, 19.39], [4.407, 5.527, 19.153], [7.168, 8.559, 21.953], [3.323, 6.818, 21.464], [0.802, 3.311, 21.658], [3.291, 1.562, 23.419], [4.58, 6.811, 23.048], [5.732, 1.558, 23.476], [2.839, 6.828, 19.004], [9.453, 4.448, 14.701], [8.541, 8.558, 23.426], [2.897, 1.162, 16.493], [4.671, 1.712, 19.936], [1.507, 4.296, 13.094], [7.41, 8.508, 19.93], [2.822, 2.668, 14.961], [5.488, 3.296, 14.859], [8.192, 2.855, 17.237], [10.518, 1.598, 14.645], [8.756, 9.993, 13.965], [10.134, 6.567, 13.248], [4.88, 9.116, 16.748], [9.967, 5.644, 16.854], [9.972, 0.64, 12.603], [6.182, 0.605, 13.492], [6.089, 1.88, 11.887], [1.573, 6.212, 12.674], [8.332, 6.484, 15.368], [3.13, 6.978, 16.874], [6.212, 6.815, 19.012], [1.138, 9.046, 15.194], [0.753, 3.486, 14.723], [7.449, 1.569, 19.892]]}, "notes_on_the_results": {"known_limit": "Where our DFT code holds a lanthanide's 4f shell in the core, it uses pslibrary's PAW files with an added f projector. That projector was set by agreement with VASP, so a repeat in VASP isn't wholly independent. "}, "run_times": ["melt and quench of 2 cells with the learned potential PET-MAD, 64 runs (165 atoms): 2,145 to 5,283 s each on 4 vCPUs (AMD EPYC, Intel Xeon).", "r²SCAN relaxation in our DFT code, 126 runs (165 atoms): 118 to 1,327 s each on 16 vCPUs (AMD EPYC, Intel Xeon).", "HSE06 single point in our DFT code, 4 runs (165 atoms): 868 to 1,175 s each on 16 vCPUs (AMD EPYC, Intel Xeon)."]}